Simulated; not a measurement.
{"formula": "Ca6NbO8", "space_group": "Fm-3m", "property": "surface energy and band edges", "of": {"face": "(1 0 0)", "terminations": ["Ca2NbO4, with O at 2.02 Å beneath it as cut", "O, with Ca4O2 at 0.34 Å beneath it as cut"]}, "method": {"name": "r²SCAN on a slab, with HSE06 for the band edges that are marked so", "program": "dft", "known_error": "Magnets with a gap are untested, and on ten faces of other crystals ionisation energies were on average 0.8 eV too low in r²SCAN and 0.4 eV off in HSE06, and up to 1.7 and 1.1 too low."}, "notes": ["The slab was started in the crystal's magnetic order, and no other was tried at the face.", "The band edges given are the crystal's own.", "The surface stress is rough: in our test on one face of a metal, it went from 0.8 to 1.9 N/m with the mesh and the thickness.", "The moments are sizes, for each element's outermost atoms, however deep those lie. Each is within a sphere whose radius is about 0.4 of its atom's shortest bond, so a change in that bond at the face changes the value by that alone.", "The cut breaks 13.2 Ca–O (2.36 to 2.37 Å) and 2.2 Nb–O (2.02 Å) bonds per nm², for the two new faces together.", "The slab's two sides differ, so its energy and stress are their means, and any pair of numbers is in the order of the terminations.", "The slab's atoms weren't shaken in DFT, so any distortion that orders the orbitals at the face may have been missed. In our tests with a U on six faces whose ions have a choice of orbitals, shaking lowered two surface energies, by 12 and 23%.", "The slab is bare and stoichiometric. A learned potential (PET-OMat) chose its cut and starting positions, from which r²SCAN relaxed it, with its middle held. A reconstruction may have been missed.", "The remaining notes are on the crystal's structure and ground state.", "r²SCAN can choose the wrong magnetic order, or give one to a crystal that really has none."], "caution": "Some of these results are doubtful; see the notes after them.", "values": {"mean_surface_energy_J_per_m2": 0.81, "ionisation_energy_eV": [2.43, 2.13], "electron_affinity_eV": [2.31, 2.01], "ionisation_energy_hse06_eV": [2.95, 1.99], "electron_affinity_hse06_eV": [1.66, 0.69], "work_function_eV": [2.36, 2.06], "mean_tensile_surface_stress_averaged_over_directions_N_per_m": 1.9, "outer_atoms_move_out_from_slab_middle_A": [{"Ca": 0.11, "Nb": -0.03, "O": -0.08}, {"O": -0.18}], "moment_within_spheres_of_topmost_atoms_μB": [{"Nb": 0.18}, {"Nb": 0.32}], "their_moment_within_spheres_in_the_crystal_μB": [{"Nb": 0.43}, {"Nb": 0.43}]}, "structure": {"cell": {"a": 9.494}, "sites": [["Ca", "24d", 0, 0.25, 0.25], ["Nb", "4a", 0, 0, 0], ["O", "8c", 0.25, 0.25, 0.25], ["O", "24e", 0.2199, 0, 0]], "relaxed_in": "r²SCAN", "starting_structure": "a calculated one from the Alexandria database", "slab": {"atoms": 90, "thickness_A": 28.3, "surface_cell": {"a": 6.73, "b": 6.73, "gamma": 90.0}}}, "ground_state": {"method": "r²SCAN", "program": "dft", "energy_above_hull_meV_per_atom": 53, "magnetic_order": "antiferromagnetic"}, "notes_on_the_results": {"notes": ["Those differ slightly, which adds to the error of any difference between the runs, and can by itself fail a check.", "The slab has no gap. That may be because its faces have states of their own or charge passes between them, but also because its d or f electrons have filled other orbitals than in the crystal, so all its values are doubtful.", "HSE06 was run on a mesh that is coarse for a slab with no gap, so its band edges are less sure.", "HSE06 changes the step in potential across the face by 0.9 eV, far more than usual, so its band edges are less sure.", "The remaining notes are on the crystal's structure and ground state.", "In its magnetic order, a distortion strains the crystal by up to 0.6% and shifts atoms by up to 0.06 Å, which is averaged out in the structure that is given.", "Without a U, the gap in r²SCAN of a compound with moments on an open d shell can be several times too narrow."]}, "run_times": {"this_property": ["The learned potential PET-OMat, first guess at the structure, which DFT may not use (30 atoms): 6 s on 4 vCPUs (AMD EPYC).", "The learned potential PET-OMat, screening and relaxations of candidate slabs, 4 runs: from 51 s (at most 96 atoms, 1 face) to 4.2 min (at most 200 atoms, 2 faces) on 16 vCPUs (AMD EPYC), summing to 8.2 min.", "r²SCAN single point, 5 runs (spin-polarised, cell with vacuum): from 2.0 min (60 atoms, 9 k-points) to 48 min (90 atoms, 81 k-points) on 16 vCPUs (AMD EPYC), summing to 1.8 h.", "r²SCAN single point, 11 runs (spin-polarised): from 11 s (30 atoms, 75 k-points) to 19 min (90 atoms, 54 k-points, cell with vacuum) on 16 vCPUs (AMD EPYC), summing to 34 min.", "r²SCAN single point, 2 runs (30 atoms): 15 s (75 k-points) and 38 s (105 k-points) on 4 vCPUs (AMD EPYC).", "r²SCAN relaxation in a fixed cell, 3 runs (spin-polarised, cell with vacuum): from 17 min (60 atoms, 16 k-points, 9 steps) to 75 min (90 atoms, 36 k-points, 6 steps) on 16 vCPUs (AMD EPYC), summing to 1.9 h.", "HSE06 single point with band energies (30 atoms, 3×3×3 k-mesh, bands at 1 k-point, spin-polarised): 36 s on 16 vCPUs (AMD EPYC).", "r²SCAN single point with band energies (30 atoms, 3×3×3 k-mesh, bands at 1 k-point, spin-polarised): 19 s on 4 vCPUs (AMD EPYC).", "r²SCAN single point with band energies, 2 runs (spin-polarised): 9 s (30 atoms, 75 k-points, bands at 1 k-point) and 5.0 min (90 atoms, 15 k-points, bands at 17 k-points, cell with vacuum) on 16 vCPUs (AMD EPYC).", "HSE06 single point (60 atoms, 9 k-points, spin-polarised, cell with vacuum): 1.8 h on 16 vCPUs (AMD EPYC).", "r²SCAN relaxation in a fixed cell, 7 runs (spin-polarised, cell with vacuum): from 1.9 min (60 atoms, 8 k-points, 6 steps) to 13 min (90 atoms, 12 k-points, 10 steps) on 16 vCPUs (AMD EPYC), summing to 36 min.", "HSE06 single point, 2 runs (60 atoms, spin-polarised, cell with vacuum): 5.6 min (6 k-points) and 14 min (9 k-points) on 16 vCPUs (AMD EPYC).", "Together these used 116 vCPU-hours.", "These runs were for 3 cuts of its faces together."]}}